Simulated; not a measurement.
{"defect": "a dangling bond on Si, backed by three O", "passivant": "F", "place": "3.6 Å into the amorphous SiO₂ from interface 2, stretched Si(001) under SiO₂", "stack": "SiO₂ on stretched Si(001)", "series": ["one dangling bond's passivants (at H113, a dangling bond on Si, backed by three O) in a stack of SiO₂ on stretched Si(001), by the passivant", "F, at the dangling bond that H113 leaves in a stack of SiO₂ on Si(001) (model 3), and in stacks of the same bonding, by the stack's biaxial strain"], "model": "The clean cell has 208 atoms and is 11.1 × 11.1 Å in the plane. It repeats 18 Å of Si and 12 Å of amorphous SiO₂, with no vacuum. In the plane the Si is stretched by 1.5% from r²SCAN's lattice constant (a = 5.444 Å), and the oxide with it. The film is one small, fully bonded network of about 2.1 g/cm³, which stands in for the glass. The channel's atoms with one, two and three bonds to O number 2, 5 and 2 at interface 1, and 2, 5 and 0 at interface 2. The cell has the bonds of a model of SiO₂ on Si(001). That is one of 48 networks that were annealed by switching bonds under a model of springs, with six H atoms on chosen sorts of site. The learned potential PET-MAD relaxed the lowest, and r²SCAN chose among eight for a low energy, a clean gap, a small field in the channel and a usual density. The cell was aged until 47 anneals and pushes with PET-MAD proposed nothing that r²SCAN put 0.01 eV lower. r²SCAN then relaxed its atoms and its period. A real interface has many local structures, and this is only one. The disorder of so small a cell leaves a built-in field of about 0.5 V/nm in the film, in HSE06, which shifts its levels with depth.", "method": "Plane-wave PAW DFT in our DFT code, with waves that fade out about a cutoff of 510 eV and end at 561, the one k-point (¼, ¼, ¼) and 0.01 eV of Gaussian smearing. The meta-GGA r²SCAN and the screened hybrid HSE06 each relaxed all the atoms, at a fixed lattice. The learned potential PET-MAD, which knows no charge, relaxed 12 starts of the bare defect and 40 with the passivant, and proposed their forms. Rough neutral single points, and then the relaxed states' orbitals, suggested which charges could be stable with the Fermi level between about -1.6 and 2.5 eV on HSE06's scale below. No charge past ±4 was tried, nor past ±2 in a cell that differs from the clean one only by an O atom or an added H. r²SCAN relaxed the likeliest forms, and any that were built by rule, with the charge +1, 0 or −1 when bare and 0 with the passivant. In each charge that the passivated one held, it also relaxed any new form among the lowest two that another learned potential found from those forms and 32 or more distortions. For the passivated defect that search had two rounds, whose starts and forms are counted together, repeats included. The second had more and other distortions, and handed up to twice as many forms to r²SCAN. HSE06 relaxed the lowest of them, and further starts. Each charge's lowest state was then solved again with a free spin and a search for lower electronic states. A charge counts only if it stays at the defect, and its periodic images are removed by this study's own solution of Komsa and Pasquarello's model for layered dielectrics. The single points are only of the charges that HSE06 holds. So small a cell can't show a shallow level. A layer's band edges are calculated apart, in the same functional on a k-mesh, and lined up by the potential at its inner atoms. They are the bulk material's, and lack a thin layer's confinement, though a monolayer's are those of the lone sheet. A crystal's have r²SCAN's shift from spin–orbit coupling, which nothing else has, and a glass's lie in the tails of its bands. No energy has vibrations or temperature.", "known_errors": "Against 10 measured activation energies of H₂'s reaction with dangling bonds and of the H's loss, with zero-point terms, HSE06 was 0.35 eV off on average (16% of their size). That missed our marks, but beat predicting no change between like cases. The others' mean misses were: HISS 0.36 eV (17%), r²SCAN 0.39 eV (18%). At the Si and Ge of a channel, its barriers counted from H₂ in the gas were on average 0.33 eV too low (21%), and its energies to free an H atom 0.48 eV too high (18%). Some of the measured barriers count from H₂ dissolved in the oxide, which could move that first error by 0.1 eV (6%) either way. Those are all in Si, SiGe, SiC or SiO₂, and no other material's, passivant's or step's energy was checked. r²SCAN's anharmonic X–H stretches were on average 2.6% from 12 measured ones, some of them on free surfaces. That failed our check, as it did no better between like cases than predicting no change. Against 10 measured levels of dangling bonds at Si and SiC under SiO₂, HSE06 was 0.58 eV off on average (28% of the gap). That failed our check, as it did no better between like cases than predicting no change. On Si its +1/0 levels were on average 0.31 eV too low (28%), and its 0/−1 levels 0.13 eV too high (12%). Against 46 measured levels of main-group defects in bulk crystals, placed in the middle of such stacks' channels, HSE06 gave a value for 43, and was 0.13 eV off on average (7% of the gap). That missed our marks, but beat predicting no change between like cases. Against 24 measured levels of transition metals placed likewise, HSE06 was 0.18 eV off on average (13% of the gap). That passed our check. Against 9 measured levels in insulators, which are less surely assigned, HSE06 gave a value for 7, and was 0.54 eV off on average (8% of the insulator's calculated gap), mostly too low. That missed our marks, but beat predicting no change between like cases. Against 36 measured valence offsets at insulators, HSE06 was 0.73 eV off on average (36% of their size), mostly too low. That missed our marks, but beat predicting no change between like cases. HSE06's isotropic hyperfine couplings were a median of 22% from 9 measured ones. That missed our marks, but beat predicting no change between like cases. A 4×4 k-mesh moved r²SCAN's formation energies of seven defects by up to 0.03 eV (about 1%) in a stack on Si that is 12 Å wide, and a Si vacancy's by 0.18 eV (about 5%) in one of 11 Å. The search for forms had one round unless the method says two, and it can miss a lower one, above all in a glass. After one round, a harder search put some charge over 0.1 eV lower in r²SCAN in 18 of 70 random defects, by 0.55 eV on average (19% of those formation energies) and up to 1.3. After two, a third round did so in 8 of 50 others, by 0.47 eV on average (23% of those formation energies) and up to 1.0. A state with fewer than two unpaired electrons had our DFT code's light search for lower electronic states, and its standard one lowered none of 180 such states. In 139 defects, VASP's r²SCAN levels on the same structures differed by 0.02 eV on average (0.8% of the first layer's HSE06 gap). In 73 cases drawn at random, a wider search from another seed found a passivated form over 0.1 eV lower in r²SCAN for 21, by up to 3.44 eV (74% of its binding energy). In 69 cases, VASP's r²SCAN binding energy on the same structures differed by 0.03 eV on average (0.5%).", "notes": ["The stack was built round an H atom at this site, so a larger passivant may have less room than one that was there as the insulator grew.", "In each charge the search preferred forms in which the passivant stays as a cap on that atom. One with other bonds can be lower.", "The lone interstitial: In HSE06's charge −1 it brings the new bond Si136–F209.", "Bare: In r²SCAN the search found a lower electronic state for charge −1, whose energy is given without a relaxation of its own.", "Bare: The defect may have further levels in its own layer's wider gap, since a charge whose orbital lies in the bands of Si can't be kept on it here.", "Bare: At a level outside the gap of Si, one of the two charges would in time give its carrier to those bands. It stays at the defect here, since this thin cell's gap is wider or its own atoms hold it.", "With the passivant: No other charge was run, as no form had an orbital at the defect that could take one in that range. This cell can't show a shallow level.", "With the passivant: The defect may have further levels in its own layer's wider gap, since a charge whose orbital lies in the bands of Si can't be kept on it here."], "conventions": "Edges, levels and orbitals count from each functional's own valence edge of Si, where that layer comes nearest to the bare defect, though a lone interstitial inside that layer counts from the edge at its own place. A built-in field makes that edge vary with depth, which moves any energy that changes the charge. A binding energy is what it takes to remove the passivant, and a reaction energy is negative where passivation gives energy off. An energy at an edge or at mid-gap has the Fermi level there in Si, and each defect in its lowest held charge. Atoms keep their numbers in the clean stack, added ones follow those, and z runs across the layers. Each near atom is at its periodic image nearest the defect, so a bond may cross the cell's edge. An IAO charge is an atom's charge in our DFT code's intrinsic atomic orbitals.", "band_edges_eV": {"HSE06": {"Si": {"valence": 0.0, "conduction": 0.88}, "amorphous SiO₂": {"valence": -4.05, "conduction": 3.43}}, "HISS": {"Si": {"valence": 0.0, "conduction": 1.14}, "amorphous SiO₂": {"valence": -4.55, "conduction": 3.99}}, "TASK": {"Si": {"valence": 0.0, "conduction": 0.73}, "amorphous SiO₂": {"valence": -3.82, "conduction": 4.68}}, "r²SCAN": {"Si": {"valence": 0.0, "conduction": 0.51}, "amorphous SiO₂": {"valence": -3.45, "conduction": 2.91}}, "G₀W₀ from HSE06, in the bulk crystal, on HSE06's scale, with no like correction to the defect's levels": {"known_error": "G₀W₀'s edges aren't shown to be better than the hybrids'. It has no vertex terms or vibrations, its gap of Si is 1.41 eV, or 26% over the 1.12 measured at room temperature, and a start from r²SCAN made seven crystals' gaps 6 to 15% narrower.", "Si": {"valence": -0.55, "conduction": 0.61}}}, "binding_energy_eV": {"against a free F atom": {"with both in charge 0": {"HSE06": 6.93, "HISS": 7.08, "r²SCAN": 7.04}, "at the valence edge": {"HSE06": 6.93, "HISS": 6.91, "r²SCAN": 7.04}, "at mid-gap": {"HSE06": 6.93, "HISS": 7.08, "r²SCAN": 7.04}, "at the conduction edge": {"HSE06": 6.93, "HISS": 7.08, "r²SCAN": 7.04}}, "against interstitial F, as found at one place 5.2 Å into the amorphous SiO₂": {"at the valence edge, where HSE06 gives that the charge −1": {"HSE06": 4.17, "r²SCAN": 3.75}, "at mid-gap, where HSE06 gives that the charge −1": {"HSE06": 3.73, "r²SCAN": 3.5}, "at the conduction edge, where HSE06 gives that the charge −1": {"HSE06": 3.29, "r²SCAN": 3.25}}}, "reaction_energy_at_mid-gap_eV": {"exchanging atoms with F₂ molecules": {"HSE06": -6.16, "HISS": -6.44, "r²SCAN": -6.19}, "from HF, giving off 1/2 H₂": {"HSE06": -3.25, "HISS": -3.4, "r²SCAN": -3.37}}, "effect on the gap of Si": {"bare, it is neutral across the gap; with the passivant, it is neutral across the gap": ["HSE06", "r²SCAN"], "bare, it has a deep level in the gap; with the passivant, it is neutral across the gap": ["HISS"]}, "lowest_held_charges_as_the_Fermi_level_rises_through_that_gap": {"bare": {"HSE06": ["0"], "HISS": ["+1", "0"], "TASK": ["0"], "r²SCAN": ["0"]}, "passivated": {"HSE06": ["0"], "HISS": ["0"], "r²SCAN": ["0"]}}, "charge_transition_levels_eV": {"bare": {"+1/0": {"HSE06": -0.01, "HISS": 0.17, "TASK": -0.41, "r²SCAN": -0.34}, "0/−1": {"TASK": 1.63}}, "passivated": "No deep level was found."}, "agreement_of_the_functionals": {"spread_of_the_binding_energy_at_mid-gap": "0.15 eV, or 2% of HSE06's binding energy", "all_give_the_reaction_with_the_elements_one_sign": true, "all_give_one_effect_on_the_gap": false}, "bare_at_mid-gap_in_HSE06": [{"charge": "0", "net_spin_moment_mu_B": 1, "atoms": [{"atom": "Si112", "bonds_angstrom": {"O195": 1.626, "O199": 1.636, "O151": 1.653}, "bond_angles_degrees": [105.6, 109.5, 114.1], "iao_charge": 1.4, "iao_charge_in_the_clean_stack": 1.59}], "largest_move_of_a_host_atom_angstrom": {"within 5 Å": 0.02, "beyond": 0.01}, "hirshfeld_spins": {"Si112": 0.7}, "hyperfine_couplings_MHz": [{"atom": "Si112", "isotope": "Si-29", "isotropic": -1182.9, "principal_values": [-1293.6, -1127.7, -1127.4]}, {"atom": "O199", "isotope": "O-17", "isotropic": -92.4, "principal_values": [-114.3, -82.2, -80.7]}, {"atom": "O195", "isotope": "O-17", "isotropic": -72.8, "principal_values": [-92.9, -63.3, -62.2]}, {"atom": "O151", "isotope": "O-17", "isotropic": -66.7, "principal_values": [-91.7, -54.7, -53.6]}], "localised_orbitals": [{"eV": -0.92, "spin": "up", "filling": 1.0, "share_on_the_near_atoms": 0.55, "largest_shares": {"Si112": 0.35, "O151": 0.06, "O199": 0.06}}], "included_correction_for_periodic_images_eV": 0.0}], "passivated_in_HSE06": [{"charge": "0", "net_spin_moment_mu_B": 0, "atoms": [{"atom": "F209", "bonds_angstrom": {"Si112": 1.576}, "iao_charge": -0.55}, {"atom": "Si112", "bonds_angstrom": {"F209": 1.576, "O195": 1.605, "O199": 1.614, "O151": 1.629}, "bond_angles_degrees": [106.4, 107.5, 107.6, 108.8, 111.1, 115.2], "iao_charge": 1.92, "iao_charge_in_the_clean_stack": 1.59}], "new_bonds_angstrom": {"Si112–F209": 1.58}, "largest_move_of_a_host_atom_angstrom": {"within 5 Å": 0.04, "beyond": 0.01}, "included_correction_for_periodic_images_eV": 0.0, "near_atoms_angstrom": {"F209": [0.35, 0.62, -0.34], "Si112": [-0.35, -0.62, 0.34], "O199": [-1.37, -0.02, 1.44], "O195": [-1.14, -1.45, -0.79], "O151": [0.82, -1.58, 0.93], "Si130": [2.13, -2.34, 0.33], "O143": [3.06, -1.18, -0.34], "Si121": [-1.86, -1.97, -2.13], "Si129": [-2.35, 0.83, 2.43], "O145": [-1.77, -0.83, -3.27], "O164": [1.63, -3.43, -0.75], "O178": [0.65, 3.68, 1.23], "O189": [-3.01, 2.14, 1.72], "O162": [-1.76, 3.73, 0.08], "O202": [2.87, 2.44, 1.69], "O154": [-1.52, 1.3, 3.73], "O205": [0.87, -1.62, 4.06], "O176": [-3.39, -2.3, -1.79], "O160": [-1.13, -3.3, 3.2]}}], "run_times": ["r²SCAN relaxation in our DFT code, 8 runs (207 to 208 atoms): 33 to 431 s each on 16 vCPUs (AMD EPYC, Intel Xeon).", "search of the defect's forms with the learned potential PET-MAD, 5 runs (207 to 209 atoms): 174 to 519 s each on 16 vCPUs (AMD EPYC, Intel Xeon).", "r²SCAN single point with a search for lower states in our DFT code, 4 runs (207 to 208 atoms): 78 to 762 s each on 16 vCPUs (AMD EPYC, Intel Xeon).", "r²SCAN rough single points on the proposed forms in our DFT code, 12 runs (207 to 209 atoms): 18 to 261 s each on 16 vCPUs (AMD EPYC, AMD EPYC 9755, Intel Xeon, Intel Xeon 6975P-C, Intel Xeon Platinum 8488C).", "HSE06 relaxation in our DFT code (208 atoms): 215 s on 16 vCPUs (AMD EPYC).", "HSE06 single point with a search for lower states in our DFT code, 4 runs (207 to 208 atoms): 25 to 62 s each on one H200.", "HSE06 relaxation in our DFT code, 3 runs (207 atoms): 17 to 28 s each on one H200.", "HISS single point with a search for lower states in our DFT code, 4 runs (207 to 208 atoms): 41 to 60 s each on one H200.", "TASK single point with a search for lower states in our DFT code, 4 runs (207 to 208 atoms): 73 to 370 s each on 16 vCPUs (AMD EPYC, Intel Xeon).", "r²SCAN relaxation in our DFT code, 14 runs (208 to 209 atoms): 9 to 18 s each on one H100.", "relaxations with a learned potential, and not DFT, 4 runs (208 to 209 atoms): 6 to 9 s each on one shared H100.", "r²SCAN single point with a search for lower states in our DFT code, 2 runs (208 to 209 atoms): 10 to 14 s each on one H100.", "HSE06 relaxation in our DFT code, 2 runs (208 to 209 atoms): 16 to 17 s each on one H100.", "HSE06 single point with a search for lower states in our DFT code, 2 runs (208 to 209 atoms): 27 to 29 s each on one H100.", "HISS single point with a search for lower states in our DFT code (208 atoms): 41 s on one H100."]}